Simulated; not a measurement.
{"step": "CH3CH2CH2CH* → CH3CH2CH2C* + H*", "face": "NiSi(010)", "about": "Part of a network of reactions for the thermal atomic layer deposition of NiSi on itself. The slab was cut from the crystal at rev-vdW-DF2's lattice (a = 5.156, b = 3.364, c = 5.600 Å), and is 6.7 Å thick, with its lowest 40% of atoms held and Ni and Si outermost. In rev-vdW-DF2 its surface energy is 16% above that of the lowest face that was tried, (111), at chemical potentials midway between those of the film's equilibria with its two neighbouring solids. In rev-vdW-DF2's tests of this slab with Cl, CO and an adatom, a finer k-mesh than the energies' moved an energy of adsorption by up to 0.01 eV (0.9%), a wider cell (where the site was the same) by 0.05 eV (3.9%), and more held layers by 0.03 eV (2.3%), where the percentages are of those energies' mean size. Large adsorbates in the wide cell also shift the top atoms sideways, by up to 0.5 Å, which those tests don't cover. ", "method": "Plane-wave PAW DFT in our DFT code. rev-vdW-DF2 made the structures and vibrations, from starts that learned potentials proposed, and r²SCAN+rVV10, optB88-vdW and RPBE are single points on those structures. optB88-vdW is close kin to rev-vdW-DF2, so their agreement shows little, and RPBE has no dispersion, so it binds large fragments too weakly. A star marks what is adsorbed. Each fragment is alone in its cell on a clean face, where a film that grows is crowded and rough. Energies are electronic, with no zero-point energy unless they say so. The slab is Ni40Si40, with its lowest 32 atoms held, in a cell of 1.16 nm² by 25 Å, with a dipole correction. Its k-mesh is 2×2 shifted for structures and 3×3 shifted for energies, which are extrapolated from a Gaussian smearing of 0.2 eV. Each energy had a search for lower electronic states. rev-vdW-DF2's also tested for a magnet, and the other methods have spin only where it found one. Wavenumbers are with the slab held still, so by the reduced mass the stretch of a bond to one of its atoms is too low, by up to about half where that atom is much the lighter. Reactants and products are each at their lowest found, and apart, from runs that aren't among those timed here. Atoms count as bonded within 1.22 times the sum of their covalent radii plus 0.1 Å, and hollows of different stacking aren't told apart.", "search": "The learned potential PET-MAD began 18 scans and 40 guesses with the bonds half made, and refined the lowest, which it also tried at 24 other places. Another learned potential climbed from 32 copies of the lowest tops. DFT tried 4 of the lowest paths, and a lower one may exist. Moves between sites and conformers are taken to be faster than the step. One calculator jumped between all these structures, which is the likely cause of any warning on its trajectory's energy.", "known_errors": ["Against 15 barriers of small molecules on Ru, Rh, Ir and NiAl, derived from measurements (three are those of functionals that match molecular beams, one of them RPBE), the mean absolute error was 0.41 eV (46% of the mean size) in rev-vdW-DF2, 0.50 (55%) in r²SCAN+rVV10, 0.35 (39%) in optB88-vdW and 0.16 (18%) in RPBE. On average rev-vdW-DF2 put the 7 from the gas 0.56 eV (77%) too low, the 5 splittings on the surface 0.29 eV (31%) too low and the 3 recombinations 0.28 eV (22%) too high. In rev-vdW-DF2, 29 differences between them of over 0.2 eV (0.87 on average) were 58% off, and 86% had the right sign. So rev-vdW-DF2 missed our pass mark (0.2 eV and 25%, with differences under 50% off and 85% right in sign). RPBE met it. Trends between faces are barely tested. No measured case had a halogen, a precursor or a large ligand, or was on Mo or a silicide.", "A random 162 steps were searched again on PET-MAD alone, about three times as hard and from another seed. In rev-vdW-DF2 its top was over 0.1 eV lower (about 14% of a typical barrier) in 24, and that much higher in 11. Only 10 of the lower ones were converged saddles that lead to the products, and those were at most 0.5 eV lower.", "As a test of the program alone, VASP made r²SCAN+rVV10 single points on the same structures for 1099 steps of smaller fragments without spin. Its barriers differed from our DFT code's by a mean 0.004 eV (0.6% of their mean size), and by at most 0.03."], "outcome": "The top is a saddle that was converged on DFT's forces, with a negative curvature along its mode. DFT relaxations from its two sides gave the structures before and after it. Those could stop at 0.05 eV/Å, so either may be a shelf and no true minimum.", "top_above_the_reactants_eV": {"rev-vdW-DF2": 0.85, "r²SCAN+rVV10": 0.91, "optB88-vdW": 0.92, "RPBE": 0.86, "range": "0.07 eV, 8% of their mean size (0.07 eV without RPBE)"}, "reaction_energy_eV": {"rev-vdW-DF2": 0.21, "r²SCAN+rVV10": 0.13, "optB88-vdW": 0.21, "RPBE": 0.32, "range": "0.19 eV, 87% of their mean size (0.08 eV without RPBE)", "signs": "agree"}, "rates": {"about": "By transition-state theory, at kT/h over the highest in free energy of the top and the two sides, with no tunnelling, diffusion or count of equivalent paths. Where two fragments meet, a constant is per site, and is to be multiplied by both coverages. The adsorbate's atoms vibrate harmonically on a rigid slab, with imaginary modes and those under 50 cm⁻¹ raised to that, which understates the entropy of what is loosely bound.", "°C": [200, 300, 400], "forward": {"rev-vdW-DF2_zero_point_change_to_the_top_eV": -0.13, "rev-vdW-DF2_prefactor_over_the_top_at_300_°C_per_s": "9.5e+12", "log10_rate_constant_per_s": {"rev-vdW-DF2": [5.3, 6.7, 7.7], "r²SCAN+rVV10": [4.6, 6.1, 7.2], "optB88-vdW": [4.5, 6.0, 7.1], "RPBE": [5.1, 6.6, 7.6], "range": [0.8, 0.7, 0.6], "range_without_RPBE": [0.8, 0.7, 0.6]}}, "backward": {"rev-vdW-DF2_zero_point_change_to_the_top_eV": -0.04, "rev-vdW-DF2_prefactor_over_the_top_at_300_°C_per_s": "9.8e+12", "log10_rate_constant_per_s": {"rev-vdW-DF2": [6.6, 7.7, 8.5], "r²SCAN+rVV10": [5.1, 6.5, 7.5], "optB88-vdW": [5.8, 7.1, 8.0], "RPBE": [7.6, 8.6, 9.3], "range": [2.5, 2.1, 1.8], "range_without_RPBE": [1.5, 1.2, 1.0]}}}, "in_rev-vdW-DF2": {"apart": {"CH3CH2CH2CH*": "C to 2 Si", "CH3CH2CH2C*": "C to 1 Ni and 2 Si", "H*": "H to 1 Si"}, "along_the_path": {"before": {"eV_against_the_top_on_the_structures_mesh": -0.69, "parting_C1–H2_Å": 1.13, "bonded": "C to 2 Si"}, "top": {"eV_against_the_top_on_the_structures_mesh": 0.0, "parting_C1–H2_Å": 1.73, "bonded": "C to 1 Ni and 2 Si; H to 1 Ni"}, "after": {"eV_against_the_top_on_the_structures_mesh": -0.23, "parting_C1–H2_Å": 2.42, "bonded": "C to 1 Ni and 2 Si; H to 2 Ni"}}, "at_the_top": {"bonds_to_the_slab_Å": {"C1–Si(s)": [1.9, 1.92], "C1–Ni(s)": [2.17], "H2–Ni(s)": [1.56]}, "own_bonds_Å": {"C1–C3": 1.53, "C3–C6": 1.53, "C6–C9": 1.53}, "bader_charge_e": -1.4, "bader_charges_e": {"C1": -1.41, "C3": 0.06, "C6": 0.05, "C9": 0.03}, "work_function_eV": {"clean": 5.01, "with_it": 4.67}, "d_band_centre_of_the_bonded_atoms_when_clean_eV": -1.77, "largest_move_of_a_slab_atom_Å": 0.22, "wavenumbers_cm-1": "919i 45 58 89 169 186 243 255 455 509 577 706 731 863 878 1011 1043 1075 1084 1216 1251 1276 1319 1364 1417 1434 1448 1455 1598 2892 2905 2921 2938 2942 3001 3012", "structure_Å": "C1 0.00 0.00 1.05; H2 -1.18 1.25 0.82; C3 -0.02 0.04 2.57; H4 -0.05 1.09 2.92; H5 -0.96 -0.43 2.94; C6 1.18 -0.68 3.19; H7 1.20 -1.73 2.85; H8 2.11 -0.22 2.80; C9 1.17 -0.62 4.72; H10 1.18 0.42 5.08; H11 2.05 -1.13 5.14; H12 0.27 -1.10 5.12; Si(s) 1.38 0.85 0.03; Si(s) -0.38 -1.59 0.08; Ni(s) -1.88 0.13 -0.02"}}, "run_times": ["a search for a fragment's poses with the learned potential PET-MAD (92 atoms): 537 s on 16 vCPUs (Intel Xeon).", "a search for a step's saddles with the learned potential PET-MAD (92 atoms): 1,460 s on 16 vCPUs (AMD EPYC).", "rev-vdW-DF2 search for a saddle and its ends in our DFT code, with the learned potential PET-MAD choosing the steps, 2 runs (92 atoms): 372 to 802 s each on 16 vCPUs (AMD EPYC, Intel Xeon).", "rev-vdW-DF2 relaxation of a slab in our DFT code (80 atoms): 40 s on 16 vCPUs (Intel Xeon).", "rev-vdW-DF2 single point on a slab in our DFT code, with a search for lower electronic states, 3 runs (80 to 92 atoms): 38 to 545 s each on 16 vCPUs (AMD EPYC, Intel Xeon).", "r²SCAN+rVV10 single point on a slab in our DFT code, with a search for lower electronic states, 2 runs (80 to 92 atoms): 243 to 477 s each on 16 vCPUs (Intel Xeon).", "optB88-vdW single point on a slab in our DFT code, with a search for lower electronic states, 2 runs (80 to 92 atoms): 35 to 84 s each on 16 vCPUs (AMD EPYC, Intel Xeon).", "RPBE single point on a slab in our DFT code, with a search for lower electronic states, 2 runs (80 to 92 atoms): 28 to 61 s each on 16 vCPUs (AMD EPYC).", "searches for saddles and their ends with a learned potential, and not DFT (92 atoms): 29 s on one shared H100.", "rev-vdW-DF2 force constants of an adsorbate by finite differences in our DFT code, 2 runs (92 atoms): 709 to 1,056 s each on 16 vCPUs (AMD EPYC, Intel Xeon)."]}